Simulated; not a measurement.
{"formula": "Ba2SnTe4", "space_group": "P2_1/m", "property": "relaxed structure and formation energy", "method": {"name": "r²SCAN+rVV10", "program": "dft"}, "notes": ["A learned potential took the relaxation's first steps, and DFT finished it. No distortion of lower symmetry was looked for, except any that an order of spins or orbitals brings, so the crystal may be unstable against one.", "The values with spin–orbit coupling rest on a further run, with no atom moved. All the others leave it out.", "The hull is built from a list of measured and predicted phases of these elements, in the same method. Most of those were relaxed by a learned potential and then loosely by DFT, which in a few left the potential's cell as it was.", "A label such as Ba1 counts that element's sites, in the structure's order.", "The formation energy is relative to bcc Ba, grey Sn and trigonal Te.", "Without spin–orbit coupling, a narrow gap in r²SCAN+rVV10 of a compound of Sb, Te, Hg or Tl can be too wide as well as too narrow.", "With spin–orbit coupling a gap in r²SCAN+rVV10 is usually too narrow, so it needn't be nearer the real one than the gap without."], "structure": {"cell": {"a": 7.892, "b": 7.775, "c": 9.459, "beta": 107.65}, "sites": [["Ba", "2e", 0.2439, 0.25, 0.0597], ["Ba", "2e", 0.2381, 0.25, 0.5616], ["Sn", "2e", 0.7735, 0.25, 0.6941], ["Te", "2e", 0.5867, 0.25, 0.3984], ["Te", "2e", 0.5903, 0.25, 0.8979], ["Te", "4f", 0.0114, 0.5164, 0.7559]], "relaxed_in": "r²SCAN+rVV10", "before_relaxation": {"source": "a calculated one from the Alexandria database", "space_group": "P2_1/m", "cell": {"a": 8.02, "b": 7.886, "c": 9.582, "beta": 107.62}, "sites": [["Ba", "2e", 0.2403, 0.25, 0.0584], ["Ba", "2e", 0.2398, 0.25, 0.5624], ["Sn", "2e", 0.7724, 0.25, 0.6936], ["Te", "2e", 0.5854, 0.25, 0.3989], ["Te", "2e", 0.5903, 0.25, 0.8973], ["Te", "4f", 0.0095, 0.516, 0.755]]}}, "values": {"formation_energy_eV_per_atom": -1.279, "energy_above_hull_meV_per_atom": 37, "cohesive_energy_eV_per_atom": 3.84, "band_gap_eV": 0.89, "gap_is_direct": false, "least_direct_gap_eV": 0.97, "density_g_per_cm3": 5.43, "volume_Å3_per_atom": 39.51, "magnetic_order": "none", "formation_energy_with_spin_orbit_eV_per_atom": -1.275, "band_gap_with_spin_orbit_eV": 0.77, "least_direct_gap_with_spin_orbit_eV": 0.84, "dimensions_of_bonding": 3, "is_polar": false, "nearest_neighbours_Å": {"Sn–Te": 2.74, "Ba–Te": 3.51}, "neighbours": {"Ba1": "8 Te (6 at 3.51 to 3.57 and 2 at 4.08 Å)", "Ba2": "8 Te (6 at 3.53 to 3.59 and 2 at 4.11 Å) and 1 Sn at 4.03 Å [1 more Te at 4.90 Å]", "Sn": "4 Te at 2.74 Å [SnTe₄ tetrahedron, angles 98 to 119°]", "Te1": "1 Sn at 2.74 Å and 4 Ba (1 at 3.51, 1 at 3.54 and 2 at 4.11 Å)", "Te2": "1 Sn at 2.74 Å and 4 Ba (1 at 3.52, 1 at 3.53 and 2 at 4.08 Å)", "Te3": "1 Sn at 2.74 Å and 4 Ba at 3.54 to 3.59 Å"}, "lowest_mixture_of_other_formulas": [{"formula": "Ba2SnTe5", "space_group": "Pnma", "share_of_atoms": 0.571, "formation_energy_eV_per_atom": -1.176, "structure_is_from": "the Materials Project"}, {"formula": "BaTe", "space_group": "Fm-3m", "share_of_atoms": 0.286, "formation_energy_eV_per_atom": -2.114, "structure_is_from": "the Materials Project"}, {"formula": "SnTe", "space_group": "Fm-3m", "share_of_atoms": 0.143, "formation_energy_eV_per_atom": -0.283, "structure_is_from": "the Materials Project"}], "energy_above_that_mixture_meV_per_atom": 37}, "notes_on_the_results": {"notes": ["Through its 8 Te, Ba1 shares faces with 2 Ba, edges with 6 Ba and 3 Sn, and corners with 6 Ba and 2 Sn. Through its 8 Te, Ba2 shares faces with 2 Ba, edges with 6 Ba and 4 Sn, and corners with 6 Ba. Through its 4 Te, Sn shares edges with 7 Ba, and corners with 2 Ba.", "Another structure of this formula, one built by analogy with a form of Ba₂SnSe₄, in space group P2_1/c, lies 21 meV per atom below the crystal. That structure has a formation energy of −1.300 eV per atom and 39.1 Å³ per atom, and is listed with 28 atoms in its primitive cell. On its own mesh of k-points, that structure's gap is 1.1 eV in r²SCAN+rVV10.", "The relaxed crystal is itself among the listed phases, one built by analogy with a form of Ba₂SiTe₄.", "No moments survive from a start with parallel spins.", "The band gap is indirect, from Γ to the zone-boundary point k = (0.5, 0, 0). The least direct gap lies at Γ. Here k is in the reciprocal axes of the conventional cell."], "on_the_method": {"known_error": "On compounds with a large volume per atom in our tests, it missed measured formation enthalpies by 0.06 eV per atom and volumes by 1.7% on average. Its competing phases and elements may have used any of our builds. Put on one zero, their energies agreed within 0.13 meV per atom in nine of ten, but about one magnetic run in fifty ended in another state."}}, "run_times": {"relaxation_and_ground_state": ["The learned potential PET-MAD, first guess at the structure, which DFT may not use (14 atoms): 10 s on 4 vCPUs (AMD EPYC).", "r²SCAN+rVV10 single point (14 atoms, 3×3×3 k-mesh, spin-polarised): 19 s on 16 vCPUs (Intel Xeon).", "r²SCAN+rVV10 single point (14 atoms, 24 k-points): 21 s on 4 vCPUs (Intel Xeon).", "r²SCAN+rVV10 relaxation, 2 runs (14 atoms): 19 s (72 k-points, 2 steps) and 37 s (36 k-points, 7 steps) on 16 vCPUs (Intel Xeon).", "r²SCAN+rVV10 single point with band energies, 3 runs (14 atoms, 40 k-points): from 15 s (bands at 31 k-points) to 22 s (bands at 103 k-points) on 16 vCPUs, summing to 56 s.", "r²SCAN+rVV10+SOC single point with band energies, 2 runs (14 atoms, 24 k-points): 24 s (with a search for the band edges over many further k-points) and 27 s (bands at 12 k-points) on 16 vCPUs.", "Together these used 51 vCPU-minutes."]}}